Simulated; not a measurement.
{"material": "amorphous Ta₅₀Bi₃₀Al₁₂Nb₈ oxide", "nominal_atomic_percent": {"Al": 3.9, "Bi": 9.74, "Nb": 2.6, "O": 67.53, "Ta": 16.23}, "how_its_cells_were_made": "The learned potential PET-MAD-S 1.6 cooled 6 melts of about 98 atoms (starting temperature 4000 to 4500 K) at 88 to 99 K/ps, with its pressure corrected to DFT's, to 45% of their starting temperature, and then to 300 K in a few ps. VASP, in r²SCAN+rVV10 without spin, then relaxed each glass's atoms and volume at 0 K. Springs kept the hot anions from pairing. So fast a quench leaves more disorder than a real glass has, and the composition may really crystallise or unmix.", "cell": "Number 5 of 6. One cell's values scatter about the glass's.", "atoms_in_the_cell": {"Al": 4, "Bi": 9, "Nb": 3, "O": 67, "Ta": 16}, "structure": {"method": "A learned potential's quench, last relaxed in r²SCAN+rVV10 by our DFT code.", "cubic_cell_side_angstrom": 11.098, "positions_angstrom": {"Al": [[7.44, 1.23, 4.03], [10.93, 2.68, 10.98], [0.18, 2.64, 8.14], [3.0, 3.63, 0.6]], "Bi": [[3.65, 6.35, 2.47], [1.0, 8.68, 4.21], [10.92, 10.58, 7.54], [5.69, 9.08, 3.43], [5.65, 3.1, 2.47], [6.07, 3.78, 10.08], [3.58, 7.51, 6.21], [9.82, 5.53, 9.88], [9.02, 9.31, 10.55]], "Nb": [[6.1, 2.28, 6.59], [8.76, 9.48, 4.52], [2.97, 0.49, 2.16]], "O": [[8.58, 1.83, 2.86], [1.12, 7.45, 2.41], [5.01, 4.82, 3.61], [2.99, 7.31, 0.34], [10.78, 9.36, 0.72], [7.52, 5.81, 3.78], [5.42, 7.39, 4.88], [8.66, 10.57, 8.33], [7.66, 8.3, 3.19], [10.16, 1.34, 0.66], [0.36, 6.77, 0.19], [1.59, 2.75, 11.05], [7.84, 5.1, 8.96], [1.12, 7.49, 6.11], [7.01, 5.02, 1.05], [10.57, 4.14, 0.91], [0.37, 5.92, 8.48], [3.62, 2.5, 1.88], [2.08, 4.87, 6.21], [5.78, 6.47, 9.64], [5.04, 0.17, 1.89], [1.22, 1.07, 2.24], [5.54, 0.31, 6.43], [1.61, 0.24, 6.32], [6.34, 1.9, 0.1], [10.83, 3.78, 6.73], [2.97, 7.72, 4.18], [5.62, 7.32, 1.97], [9.02, 7.53, 8.77], [4.81, 9.43, 0.03], [3.27, 5.3, 8.75], [3.84, 2.87, 10.14], [7.09, 6.48, 6.61], [7.55, 10.4, 0.61], [5.25, 3.46, 7.94], [0.16, 5.41, 3.74], [6.53, 8.73, 8.32], [7.6, 9.54, 6.06], [10.9, 1.83, 4.24], [2.01, 4.81, 1.63], [5.9, 2.0, 4.27], [9.92, 7.88, 4.28], [7.33, 10.64, 3.79], [6.81, 3.91, 5.84], [8.04, 7.56, 0.23], [10.37, 1.46, 7.15], [9.43, 6.24, 2.19], [3.75, 9.61, 6.07], [4.24, 4.99, 0.29], [10.4, 3.42, 9.46], [3.27, 0.25, 8.39], [9.21, 4.03, 4.62], [4.53, 5.25, 6.23], [1.91, 9.4, 10.16], [2.0, 2.9, 8.08], [0.64, 1.21, 9.31], [3.21, 0.38, 11.01], [10.15, 10.16, 5.62], [3.92, 2.32, 6.23], [3.32, 0.37, 4.04], [3.75, 8.1, 8.89], [9.88, 10.42, 3.05], [8.14, 1.6, 5.61], [2.36, 9.76, 1.86], [7.05, 1.55, 7.95], [9.78, 6.12, 6.09], [5.65, 10.89, 9.34]], "Ta": [[9.47, 5.9, 4.2], [6.1, 5.55, 5.15], [7.47, 6.64, 1.76], [0.42, 5.77, 6.68], [0.29, 5.62, 1.77], [2.51, 1.58, 9.65], [10.27, 1.03, 2.5], [3.42, 3.98, 7.24], [5.95, 0.06, 0.21], [3.76, 9.83, 9.67], [7.31, 6.9, 8.38], [3.4, 0.33, 5.98], [1.32, 8.54, 0.67], [6.94, 10.49, 7.68], [3.97, 6.46, 10.02], [9.82, 2.54, 5.54]]}}, "density": {"method": "The volume that VASP's r²SCAN+rVV10 gave after the learned potential's quench.", "known_error": "It was 4% from the measured density (root mean square) in 45 oxide glasses and dense films.", "g_per_cm3": 7.57}, "thermal_conductivity": {"method": "Calculated by the harmonic theory of Allen and Feldman, in r²SCAN+rVV10 without spin, by our plane-wave PAW DFT code. That relaxed the cell's atoms again at its volume, to 0.003 eV/Å, and found its force constants by perturbation theory, at 500 eV and Γ. They were interpolated to 4×4×4 wavevectors, with the long-ranged forces of the Born charges. A mode's diffusivity sums its couplings to the others by the heat flux, and we gave that sum's delta function a Gaussian's standard deviation of 1.1 meV, which is four spacings of the lower half of the modes. The modes have Bose–Einstein statistics, and the structure is frozen at every temperature. Anharmonicity, the long free paths of sound waves, any electrons' heat and a film's interfaces are left out.", "known_error": "It usually reads low, and it failed its check on films. For about 55 bulk oxide glasses at room temperature, it gave a median 0.8 of the measured value, and 0.65 to 1.1 for eight in ten. About a quarter of those were measured as diffusivities, which we multiplied by our own heat capacities. For 19 oxide and nitride films the median was 0.8 too, but that range was 0.5 to 1.6, and it predicted the changes between one laboratory's films no better than assuming none. In–Zn and In–Ga–Zn oxides read 0.45 to 0.75, and no oxide of Hf or Zr could be checked. Other temperatures are nearly unchecked, and the cold values can be much lower still, as Si₃N₄'s was at 100 K.", "at_300_k_w_per_m_k": 0.694, "along_x_y_and_z_at_300_k_w_per_m_k": [0.704, 0.729, 0.649], "by_temperature_w_per_m_k": {"100 K": 0.348, "150 K": 0.477, "200 K": 0.573, "250 K": 0.643, "300 K": 0.694, "400 K": 0.76, "500 K": 0.797, "600 K": 0.82}}, "dielectric_response": {"method": "Perturbation theory in r²SCAN+rVV10 by our DFT code, on a shifted 2×2×2 mesh, with the ions' part from the harmonic modes at Γ. One soft mode can dominate that part in a cell.", "known_error": "These weren't themselves checked against measurements. In 356 oxide cells both constants were a median 2% above those of a method in VASP, whose static constant erred by about 25% against measured oxides. That one was 1.6 to 1.8 times too high for five of nine films with much La or Zr, and only 0.4 to 0.6 of the four highest measured constants, those of Nb₂O₅, SrTa₂O₆, LaLuO₃ and a bismuth borate.", "electronic_dielectric_constant": 4.68, "static_dielectric_constant": 30.8, "mean_born_charges_e": {"Al": 3.07, "Bi": 4.5, "Nb": 6.43, "O": -2.55, "Ta": 6.18}}, "run_times": ["r²SCAN+rVV10 relaxation, perturbation theory with a field and Allen–Feldman sums in our DFT code (99 atoms): 662 s on 16 vCPUs (AMD EPYC)."]}